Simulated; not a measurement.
{"formula": "Mg3Pd", "space_group": "P6_3/mmc", "property": "plasma frequency and Fermi velocity", "method": {"name": "r²SCAN", "program": "The DFT code and BoltzTraP2 26.3.1", "known_error": "In our tests on 28 metals, its plasma frequencies missed the measured ones by 13% in the median and were mostly too high, most of all in the magnets Fe and FeSn, at 1.7 and 2.6 times the measured."}, "notes": ["BoltzTraP2 interpolated the bands from 1764 irreducible k-points. The sums over the Fermi surface are at 300 K, without spin–orbit coupling. The plasma frequency is Drude's, unscreened. All electrons are taken to have one mean free path λ, which isn't calculated. Correlations that make electrons heavier are left out.", "The remaining notes are on the crystal's structure and ground state.", "A real form can lie above another if it is made at high pressure or temperature. DFT can also misrank two forms, as r²SCAN puts rutile above anatase, and hcp Co above bcc."], "caution": "The crystal's structure or ground state is in some doubt; see the notes after the results.", "values": {"plasma_frequency_eV": 6.81, "rms_fermi_velocity_1e5_m_per_s": 8.72, "resistivity_times_mean_free_path_1e-16_ohm_m2": 9.83, "lowest_plasma_frequency_eV": 6.78, "highest_plasma_frequency_eV": 6.86, "resistivity_times_mean_free_path_along_best_axis_1e-16_ohm_m2": 9.11, "resistivity_times_mean_free_path_along_worst_axis_1e-16_ohm_m2": 10.2}, "structure": {"cell": {"a": 4.636, "c": 8.33}, "sites": [["Mg", "2b", 0, 0, 0.25], ["Mg", "4f", "1/3", "2/3", 0.5759], ["Pd", "2c", "1/3", "2/3", 0.25]], "relaxed_in": "r²SCAN", "starting_structure": "a calculated one from the Materials Project"}, "ground_state": {"method": "r²SCAN", "program": "dft", "energy_above_hull_meV_per_atom": 26, "magnetic_order": "none"}, "notes_on_the_results": {"notes": ["The plasma frequency is 6.78 eV in the ab plane and 6.86 along c, with a root mean square of 6.81. On their own k-mesh, these sums have 0.45 states per eV and atom at the Fermi level.", "The resistivity times λ is 10.2 × 10⁻¹⁶ Ω m² in the ab plane and 9.11 along c, with a harmonic mean of 9.83.", "The remaining notes are on the crystal's structure and ground state.", "Another structure of this formula, a measured one (COD 8102899) in space group P6_3cm, lies 23 meV per atom below the crystal."]}, "run_times": {"this_property": ["r²SCAN single point with band energies, 2 runs (8 atoms, 405 k-points): 11 s (bands at 56 k-points) and 14 s (bands at 120 k-points) on 4 vCPUs (AMD EPYC).", "r²SCAN single point with band energies, 7 runs (8 atoms, 405 k-points): from 7 s (bands at 264 k-points) to 20 s (bands at 1,764 k-points) on 16 vCPUs (AMD EPYC), summing to 76 s.", "BoltzTraP2, band interpolation and Boltzmann transport, 5 runs (8 atoms, 6 bands): from 13 s (56 irreducible k-points) to 41 s (1,764 irreducible k-points) on 4 vCPUs (AMD EPYC), summing to 1.8 min.", "Together these used 29 vCPU-minutes."]}}